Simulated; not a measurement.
{"formula": "Mn3IrSi", "space_group": "P2_13", "property": "electric field gradients and quadrupole couplings", "method": {"name": "r²SCAN", "program": "dft", "known_error": "These runs use the DFT code's usual PAW data, as the ground state did."}, "notes": ["The gradients are for atoms at rest. Vzz is the tensor's principal value of largest size. A coupling is the size of eQVzz/h, for the isotope's tabulated quadrupole moment Q (Stone, IAEA, INDC(NDS)-0833, 2021).", "Spin–orbit coupling is left out, which can move the gradients at and beside Ir. In our tests it moved some heavy elements' by next to nothing, and Bi's in Bi₂Se₃ by over half.", "The remaining notes are on the crystal's structure and ground state.", "r²SCAN can give a metal moments that are too large, or that the real one lacks, and can choose the wrong order.", "r²SCAN's large moments on Mn made several metals' volumes over 5% too large in our tests."], "caution": "Some of these results are doubtful; see the notes after them.", "structure": {"cell": {"a": 6.526}, "sites": [["Mn", "12b", 0.0439, 0.1308, 0.7946], ["Ir", "4a", 0.5671, 0.5671, 0.5671], ["Si", "4a", 0.1863, 0.1863, 0.1863]], "relaxed_in": "r²SCAN", "starting_structure": "a calculated one from the Materials Project"}, "values": {"sites": {"Mn": {"Vzz_1e21_V_per_m2": 5.08, "asymmetry": 0.55, "isotope": "55Mn", "quadrupole_coupling_size_MHz": 40.5, "highest_NQR_line_MHz": 11.5}, "Ir": {"Vzz_1e21_V_per_m2": 7.51, "asymmetry": 0.5, "Vzz_axis": "at 82° to its shortest bond (to Si)", "isotope": "191Ir", "quadrupole_coupling_size_MHz": 148, "highest_NQR_line_MHz": 77.1}, "Si": {"Vzz_1e21_V_per_m2": 1.54, "asymmetry": 0.28}}}, "ground_state": {"method": "r²SCAN", "program": "dft", "energy_above_hull_meV_per_atom": 0, "magnetic_order": "ferrimagnetic", "kind_of_order_is_decided_in_this_method": false}, "notes_on_the_results": {"notes": ["By Löwdin's projections in the DFT code, Ir's d orbitals hold 8.19 electrons, and dxy + dx²−y² − (dxz + dyz)/2 − dz² is +0.03, with z along the axis of Vzz. These counts move charge from anions to cations, so they compare only between sites with like neighbours, and to about 0.03 electron. A positive imbalance makes Vzz more positive, but uneven p orbitals, which aren't counted, often outweigh it.", "The gradient at Ir is less sure than the known error says.", "At Mn and Si, a coarser mesh of k-points may change the gradient by up to a quarter, or by 0.04 × 10²¹ V/m² where it is small.", "The gradients are those of the magnetic state, whose order, uneven filling of the orbitals or slight distortion can give a site a gradient or an asymmetry that the structure's symmetry forbids. Where it makes a site's atoms differ, the largest is given. Vzz runs from +4.04 to +5.08 at Mn. An NQR line leaves out the hyperfine field of that order, which would split it.", "The remaining notes are on the crystal's structure and ground state.", "The magnetic order is undecided, since the lowest states are too close to rank with confidence.", "A non-collinear magnetic order, of which none was calculated, is likely to be lower.", "In its magnetic order, a distortion strains the crystal by up to 1.6% and shifts atoms by up to 0.07 Å, which is averaged out in the structure that is given."]}, "run_times": {"this_property": ["r²SCAN single point with electric field gradients (20 atoms, 686 k-points, spin-polarised): 5.9 min on 16 vCPUs (Intel Xeon).", "r²SCAN single point with electric field gradients on a coarser k-mesh as a check (20 atoms, 320 k-points, spin-polarised): 2.1 min on 16 vCPUs (Intel Xeon).", "r²SCAN single point (20 atoms, 320 k-points, spin-polarised): 2.9 min on 16 vCPUs (AMD EPYC).", "Together these used 2.9 vCPU-hours."]}}